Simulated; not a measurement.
{"material": "amorphous Si₆₁Al₃₃B₆ oxide", "family": "silicate glasses and oxynitrides", "design": {"base": "Si", "second": "B", "second_percent": 6, "third": "Al", "third_percent": 33, "fourth": null, "fourth_percent": 0, "nitrogen": 0}, "nominal_atomic_percent": {"Al": 11.76, "B": 2.14, "O": 64.35, "Si": 21.75}, "method": "One cell of this glass, which learned potentials quenched from the melt and DFT then relaxed. One cell's values scatter about the glass's. Springs kept the hot anions from pairing. So fast a quench leaves more disorder than a real glass has, and the composition may really crystallise or unmix. VASP then calculated the cells in r²SCAN+rVV10 at one k-point, without spin. A cell counts as relaxed if no force is over 0.15 eV/Å. A learned potential proposes how the ions follow a strain or a field, and directions in which it slides are pinned. That can leave one cell's modulus a fifth too high. The moduli are Voigt's averages, an upper bound. Neighbours are counted within 1.32 times the cation's usual distance to its three nearest anions, and their means are over the cations. The mean bond length averages each kind of bond's median. The formation energy is from the elements' crystals and molecules, whose runs had their own cutoff and k-meshes, with no correction. The electrons' responses are plain r²SCAN's. The spectrum is of independent electrons on a finer mesh, with the empty bands raised by HSE06's shift. Tauc's line is fitted where α is 30,000 to 200,000 per cm, and no gap is given where it ends well below the cells' lowest transitions. The index is at 633 nm, from ε∞ in a finite field, with that spectrum's dispersion.", "check_against_measurements": {"summary": "Against measurements on dense films and bulk glasses of oxides and oxynitrides, this method's mean error, and its root-mean-square error in a change, were: density 1% low and 5% (45 cases); Young's modulus 18% low and 21% (29 cases); index 1% high and 3% (34 cases); dielectric constant κ 3% low and 37% (76 cases); Tauc gap 13% low and 23% (31 cases, and 1 with no value). Over amorphous materials of all sorts, they were 1% high and 2% for 50 bond lengths, and 1% high and 13% for 53 coordination numbers. No formation energy or thermal conductivity was compared.", "properties": {"density": {"bar": "met", "least_change_taken_as_resolved": "12%"}, "Young's modulus": {"bar": "missed, with an error in a change of 21% (23% among films), against a bar of 11% and 64% for predicting no change", "least_change_taken_as_resolved": "26%"}, "refractive index": {"bar": "missed, with an error in a change of 4.1% among films, against a bar of 3.5% and 19% for predicting no change", "least_change_taken_as_resolved": "7%"}, "dielectric constant κ": {"bar": "missed, with an error in a change of 37% (45% among films), against a bar of 15% and 90% for predicting no change", "least_change_taken_as_resolved": "57%"}, "Tauc gap": {"bar": "missed, with an error in a change of 23%, against a bar of 9% and 39% for predicting no change", "least_change_taken_as_resolved": "26%"}, "mean bond length": {"bar": "missed, with an error in a change of 2.7% among films, against a bar of 2% and 22% for predicting no change", "least_change_taken_as_resolved": "4%"}, "mean coordination number": {"bar": "missed, with an error in a change of 13% (15% among films), against a bar of 10% and 69% for predicting no change", "least_change_taken_as_resolved": "17%"}}}, "atoms_in_the_cell": {"Al": 12, "B": 2, "O": 65, "Si": 22}, "density_g_per_cm3": 2.137, "youngs_modulus_gpa": 49.659, "mean_coordination": 3.889, "mean_bond_length_angstrom": 1.643, "formation_energy_ev_per_atom": -2.957, "static_dielectric_constant": 4.133, "refractive_index": 1.462, "tauc_gap_ev": 6.771, "bulk_modulus_gpa": 35.813, "shear_modulus_gpa": 19.568, "electronic_dielectric_constant": 2.114, "hse06_gap_between_levels_at_gamma_ev": 5.852, "failures": [], "structure_from_the_learned_potential": {"cubic_cell_side_angstrom": 11.602, "positions_angstrom": {"Al": [[2.287, 11.155, 3.758], [7.971, 8.349, 10.705], [11.441, 8.025, 3.144], [9.209, 8.713, 5.872], [6.677, 0.985, 1.266], [1.177, 5.844, 2.465], [4.435, 11.369, 6.801], [10.915, 7.255, 9.961], [10.013, 4.051, 9.169], [1.485, 11.416, 6.321], [1.275, 11.566, 9.523], [7.971, 3.861, 4.104]], "B": [[3.439, 7.903, 11.031], [11.303, 10.513, 11.494]], "O": [[3.188, 8.683, 0.538], [6.701, 0.037, 11.51], [11.318, 6.278, 3.44], [11.012, 2.523, 5.158], [8.186, 1.263, 1.976], [3.46, 3.3, 7.993], [2.017, 10.114, 2.443], [8.391, 4.261, 9.809], [1.104, 3.056, 6.962], [3.845, 8.456, 9.864], [2.183, 4.158, 10.407], [7.884, 8.795, 0.803], [9.796, 7.236, 5.283], [10.075, 10.388, 0.464], [1.613, 1.795, 9.229], [0.639, 8.718, 4.474], [2.466, 10.243, 5.361], [9.819, 7.9, 11.23], [10.396, 9.603, 6.696], [0.689, 9.578, 0.244], [5.29, 4.979, 7.572], [7.34, 0.74, 9.103], [11.554, 11.458, 10.576], [2.737, 10.866, 9.991], [3.424, 0.805, 3.734], [10.057, 8.627, 2.402], [0.864, 0.358, 4.73], [0.791, 6.412, 10.215], [7.805, 9.801, 9.812], [1.161, 7.632, 1.934], [5.425, 10.804, 5.505], [11.242, 8.709, 9.068], [2.939, 5.832, 8.622], [7.692, 9.406, 5.734], [6.699, 4.346, 2.999], [3.075, 5.166, 6.135], [1.249, 8.557, 6.982], [0.546, 2.043, 2.778], [7.098, 2.89, 7.546], [9.923, 6.021, 9.089], [5.228, 1.084, 7.55], [1.26, 2.167, 0.251], [9.291, 4.875, 4.205], [4.594, 3.16, 4.114], [6.68, 4.331, 5.433], [8.262, 2.233, 4.412], [2.972, 2.825, 2.117], [3.035, 7.633, 5.19], [4.838, 5.858, 4.343], [11.25, 3.396, 10.131], [3.711, 10.085, 7.709], [7.556, 0.383, 6.534], [2.677, 0.934, 6.931], [0.686, 10.935, 7.844], [7.48, 6.917, 9.89], [11.372, 5.07, 5.793], [10.116, 0.551, 3.636], [5.363, 10.601, 9.602], [0.921, 4.422, 1.557], [5.297, 1.584, 2.035], [10.19, 3.486, 7.544], [7.767, 5.503, 7.605], [2.382, 5.603, 3.62], [3.21, 6.55, 11.134], [7.606, 11.304, 3.992]], "Si": [[0.01, 9.352, 7.691], [1.115, 2.956, 10.465], [11.38, 1.434, 4.05], [2.238, 5.76, 10.09], [9.473, 8.948, 0.951], [1.426, 2.902, 1.704], [3.299, 6.069, 4.812], [5.571, 4.447, 4.119], [8.247, 5.735, 9.168], [1.807, 9.045, 1.266], [10.392, 5.842, 4.747], [6.715, 4.379, 7.099], [8.525, 0.949, 3.505], [2.269, 2.301, 7.737], [11.262, 3.554, 6.383], [1.863, 8.669, 5.495], [6.853, 11.081, 10.022], [3.692, 4.863, 7.59], [6.813, 1.285, 7.676], [3.914, 10.005, 9.31], [4.108, 2.056, 2.986], [7.031, 10.865, 5.457]]}}, "structure_relaxed_by_dft": {"cubic_cell_side_angstrom": 11.589, "positions_angstrom": {"Al": [[2.281, 11.14, 3.762], [7.959, 8.338, 10.705], [11.434, 8.015, 3.15], [9.2, 8.707, 5.852], [6.673, 0.972, 1.281], [1.183, 5.844, 2.452], [4.407, 11.356, 6.769], [10.901, 7.249, 9.962], [10.002, 4.052, 9.159], [1.469, 11.408, 6.317], [1.269, 11.55, 9.509], [7.968, 3.864, 4.096]], "B": [[3.432, 7.884, 11.017], [11.285, 10.506, 11.483]], "O": [[3.187, 8.673, 0.534], [6.695, 0.042, 11.502], [11.321, 6.268, 3.439], [11.011, 2.529, 5.153], [8.189, 1.282, 1.958], [3.464, 3.295, 7.988], [2.015, 10.109, 2.441], [8.378, 4.254, 9.785], [1.1, 3.051, 6.979], [3.832, 8.434, 9.844], [2.185, 4.144, 10.401], [7.865, 8.796, 0.81], [9.809, 7.235, 5.285], [10.06, 10.379, 0.482], [1.621, 1.783, 9.226], [0.645, 8.707, 4.478], [2.462, 10.236, 5.364], [9.803, 7.891, 11.23], [10.373, 9.6, 6.693], [0.683, 9.563, 0.24], [5.288, 4.979, 7.564], [7.322, 0.73, 9.079], [11.535, 11.452, 10.564], [2.729, 10.843, 9.966], [3.402, 0.819, 3.756], [10.043, 8.606, 2.412], [0.85, 0.345, 4.728], [0.788, 6.406, 10.211], [7.81, 9.792, 9.808], [1.159, 7.625, 1.928], [5.402, 10.795, 5.473], [11.219, 8.709, 9.076], [2.922, 5.822, 8.609], [7.686, 9.399, 5.704], [6.705, 4.346, 2.986], [3.08, 5.147, 6.117], [1.235, 8.549, 6.987], [0.552, 2.038, 2.777], [7.086, 2.885, 7.526], [9.911, 6.018, 9.085], [5.212, 1.073, 7.523], [1.263, 2.15, 0.252], [9.302, 4.858, 4.223], [4.589, 3.171, 4.111], [6.678, 4.332, 5.42], [8.248, 2.234, 4.403], [2.98, 2.822, 2.104], [3.038, 7.624, 5.202], [4.846, 5.867, 4.333], [11.244, 3.392, 10.108], [3.717, 10.065, 7.69], [7.54, 0.383, 6.504], [2.674, 0.929, 6.918], [0.681, 10.925, 7.841], [7.466, 6.911, 9.885], [11.392, 5.075, 5.797], [10.1, 0.549, 3.637], [5.359, 10.574, 9.608], [0.922, 4.416, 1.552], [5.298, 1.564, 2.059], [10.167, 3.496, 7.53], [7.762, 5.505, 7.585], [2.387, 5.605, 3.607], [3.206, 6.527, 11.131], [7.578, 11.301, 3.959]], "Si": [[11.586, 9.349, 7.696], [1.118, 2.941, 10.452], [11.367, 1.432, 4.048], [2.234, 5.745, 10.083], [9.455, 8.939, 0.965], [1.428, 2.896, 1.701], [3.304, 6.064, 4.804], [5.574, 4.454, 4.104], [8.233, 5.733, 9.152], [1.807, 9.04, 1.262], [10.404, 5.837, 4.749], [6.708, 4.378, 7.084], [8.514, 0.955, 3.491], [2.275, 2.294, 7.735], [11.258, 3.556, 6.381], [1.867, 8.661, 5.504], [6.848, 11.066, 10.014], [3.688, 4.857, 7.58], [6.797, 1.28, 7.653], [3.913, 9.983, 9.292], [4.101, 2.055, 2.996], [7.01, 10.853, 5.426]]}}, "run_times": ["melt and quench on the learned potential PET-MAD-S 1.6 (with VASP's single points, to correct its pressure), 6 runs (98 to 101 atoms): 3,897 to 7,786 s each on 4 vCPUs (AMD EPYC, Intel Xeon).", "r²SCAN+rVV10 relaxation in VASP, 6 runs (98 to 101 atoms): 296 to 441 s each on 16 vCPUs (AMD EPYC, Intel Xeon).", "r²SCAN response to a field in VASP, 4 runs (101 atoms): 917 to 1,283 s each on 16 vCPUs (AMD EPYC, Intel Xeon).", "r²SCAN+rVV10 force constants in VASP, 4 runs (101 atoms): 454 to 623 s each on 16 vCPUs (AMD EPYC).", "r²SCAN+rVV10 elastic constants in VASP, 6 runs (98 to 101 atoms): 842 to 1,366 s each on 16 vCPUs (AMD EPYC).", "HSE06 levels in VASP, 4 runs (101 atoms): 135 to 182 s each on 16 vCPUs (AMD EPYC).", "r²SCAN optical spectrum in VASP, 4 runs (101 atoms): 493 to 1,253 s each on 16 vCPUs (AMD EPYC, Intel Xeon).", "r²SCAN response to a field in VASP (again, by damped steps, as the Born charges had missed their sum rule), 2 runs (101 atoms): 2,140 to 3,273 s each on 16 vCPUs (AMD EPYC)."]}